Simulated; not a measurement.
{"formula": "CaY4S7", "space_group": "Cm", "property": "effective masses", "method": {"name": "r²SCAN without spin–orbit coupling or phonons, as the bare bands' conductivity masses, averaged over each edge's carriers at 300 K", "program": "The DFT code and BoltzTraP2 26.3.1", "known_error": "In our tests against HSE06 with spin–orbit coupling, r²SCAN's mean masses were 8% off for the electrons of 12 semiconductors and 13% off for the holes of nine, which were mostly too light."}, "notes": ["A carrier's mass is the harmonic mean over directions.", "The distance to the next band is the least at one k-point, among the states within 0.1 eV of the edge.", "Coordinates of k are in the reciprocal axes of the conventional cell.", "The remaining notes are on the crystal's structure and ground state.", "The gap in r²SCAN is typically 20 to 30% too narrow, by our tests."], "structure": {"cell": {"a": 12.869, "b": 3.837, "c": 11.657, "beta": 104.87}, "sites": [["Ca", "2a", 0, 0, 0], ["Y", "2a", 0.1199, 0, 0.4189], ["Y", "2a", 0.2278, 0, 0.8439], ["Y", "2a", 0.4252, 0, 0.6193], ["Y", "2a", 0.8138, 0, 0.2283], ["S", "2a", 0.0755, 0, 0.632], ["S", "2a", 0.1613, 0, 0.2073], ["S", "2a", 0.3682, 0, 0.0683], ["S", "2a", 0.4616, 0, 0.3711], ["S", "2a", 0.6067, 0, 0.9023], ["S", "2a", 0.7786, 0, 0.4724], ["S", "2a", 0.8505, 0, 0.7697]], "relaxed_in": "r²SCAN", "starting_structure": "a calculated one from the Alexandria database"}, "values": {"electron_mass_mₑ": 0.65, "electron_masses_by_direction_mₑ": {"along b": 0.36, "at 2° from a": 0.77, "at 2° from the normal to the ab plane": 1.9}, "electron_density_of_states_mass_mₑ": 0.76, "effective_density_of_conduction_states_at_300_K_per_cm3": 1.7e+19, "conduction_bottom_at": "zone-boundary point k = (1, 0, 0)", "distance_to_the_next_conduction_band_eV": 0.42, "hole_mass_mₑ": 0.8, "hole_masses_by_direction_mₑ": {"at 3° from the normal to the ab plane": 0.36, "at 3° from a": 1.7, "along b": 2.6}, "hole_density_of_states_mass_mₑ": 1.1, "effective_density_of_valence_states_at_300_K_per_cm3": 3e+19, "valence_top_at": "Γ", "distance_to_the_next_valence_band_eV": 0.28}, "ground_state": {"method": "r²SCAN", "program": "dft", "energy_above_hull_meV_per_atom": 27, "magnetic_order": "none"}, "run_times": {"this_property": ["r²SCAN single point with band energies, 6 runs (12 atoms, 36 k-points): from 13 s (bands at 64 k-points) to 22 s (bands at 320 k-points) on 16 vCPUs (AMD EPYC), summing to 1.8 min.", "BoltzTraP2, band interpolation and Boltzmann transport (12 atoms, 5 bands, 623 irreducible k-points): 27 s on 4 vCPUs (AMD EPYC).", "Together these used 31 vCPU-minutes."]}}